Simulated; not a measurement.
{"formula": "OsSi", "space_group": "P2_13", "property": "each d shell's own U and V, and the gap and moments with them", "method": {"name": "linear response for U and V in r²SCAN, starting from the crystal as relaxed in r²SCAN", "program": "dft", "settings": {"element": "Os"}, "run_in": "r²SCAN+U", "as_run": ["The DFT code calculated U by linear response in r²SCAN, without spin and with no atom moved, and repeated that until U was self-consistent."], "by_quantity": ["band gap: r²SCAN with its own U and V; with U alone"], "in_general": "U, the repulsion within a d shell, and V, that with the ligands' p shells, come from their occupations' response to shifted levels, self-consistently in r²SCAN, on the ground state's structure and magnetic order. A U belongs to its functional and orbitals, here the 2+ ions'. Gaps missed measured ones by 0.4 eV on average in chlorides, bromides and chalcogenides, and 1 in oxides. MnF₂'s is over 3 eV too narrow. The DFT code calculates the states, their responses and each U and V. Our own scripts take means, gaps and orbitals' shares from its outputs, and the middle of any V that it gives only as a range.", "caveats": ["A U is meant for localised electrons, and where the d bands are wide, as in most alloys, it may make a gap or a moment worse. Our tests against measured gaps had only oxides, chalcogenides and halides.", "U and V are calculated, but the orbitals on which they act were chosen here partly for giving gaps nearer to some measured ones, perhaps including this crystal's."]}, "notes": ["A U is meant for localised electrons, and where the d bands are wide, as in most alloys, it may make a gap or a moment worse. Our tests against measured gaps had only oxides, chalcogenides and halides."], "values": {"mean_U_by_linear_response_in_r²SCAN_in_eV": 4.07, "mean_V_to_the_ligands_by_linear_response_in_r²SCAN_in_eV": null, "band_gap_by_r²SCAN+U+V_in_eV": "0.87 (with U alone)", "band_gap_by_r²SCAN+U_with_its_own_U_and_no_V_in_eV": 0.87, "largest_moment_of_an_atom_by_r²SCAN+U+V_in_μB": "0 (with U alone)"}, "structure": {"cell": {"a": 4.758}, "sites": [["Os", "4a", 0.1264, 0.1264, 0.1264], ["Si", "4a", 0.4145, 0.4145, 0.4145]], "relaxed_in": "r²SCAN", "starting_structure": "a measured one from the Crystallography Open Database"}, "notes_on_the_results": {"notes": ["The DFT code calculated U by linear response in r²SCAN, without spin and with no atom moved, and repeated that until U was self-consistent.", "U: Os 4.07 eV. The term between neighbours, V, is calculated here only for bonds to C, N, P, As, Sb, O, S, Se, Te, F, Cl, Br or I, and these atoms have none.", "Raising the d levels of one Os atom drives electrons out of its shell at 0.572 per eV with the potential held, and at 0.171 once the other electrons have responded. U is roughly the difference of those two rates' reciprocals.", "Occupations of the natural d orbitals, out of 1: Os, 7.07 electrons, 0.80 × 2, 0.77, 0.58 × 2 of each spin.", "Band gap: U gives 0.87 eV, and plain r²SCAN gives 0.62 eV.", "Within 0.3 eV of the k-mesh's band edges, the valence band is 53% Os d and 47% other orbitals, and the conduction band 91% Os d. Here d is counted on the 2+ ions' orbitals, and the other orbitals are all the rest, such as s bands and the other cations' empty shells."]}, "run_times": {"this_calculation": ["r²SCAN+U self-consistent Hubbard parameters by DFPT with ground states and bands (8 atoms, 3×3×3 k-mesh, 4-point q-mesh): 54 s on 4 vCPUs (AMD EPYC)."]}}